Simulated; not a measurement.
{"formula": "Zr2Rh5InB2", "space_group": "P4/mbm", "property": "orbital make-up of the electronic states", "method": {"name": "r²SCAN, with Löwdin's projections of the states", "program": "our DFT code", "known_error": "In our tests on 61 crystals, our DFT code and VASP agreed within 0.05 eV on a centre and 1 point on a share nine times in ten, but another choice of orbitals often changes a share by 10 to 60% of itself, and typically moves a centre by 0.1 eV, or by 0.3 for an early metal's d and 0.7 for a metal's p."}, "notes": ["Our DFT code projects the states on free atoms' orbitals, made orthogonal by Löwdin's method, and our own script averages over energy, so counts and shares are approximate.", "A shell's centre is the mean energy of the middle 80% of its filled states, over all its element's atoms, and its marks are the means around their 10% and 90% points. Its count includes its share of the bonds, so a formally empty shell has one too.", "Energies are from the Fermi level, and states are counted down to −12 eV, or −17 for Zr 4d, In 5s, In 5p and B 2p. A shell may have gaps between its marks, so its centre is a mean and needn't be a level. Weight in a distant band can pull a mark far out, and the centre too.", "Densities of states are of both spins, and are converged to about 5%, except beside narrow peaks and in dips. Those at the Fermi level are averaged over about 0.1 eV, so beside a steep edge they take in its tail.", "The rest of the states lies in shells that aren't named, such as most elements' outer s, or in no orbital, as between the atoms. Most metals' empty p shells aren't projected on, so their neighbours' counts and shares take in part of that weight.", "These states are calculated without spin–orbit coupling, which would split In 5p."], "structure": {"cell": {"a": 9.333, "c": 3.23}, "sites": [["Zr", "4g", 0.1754, 0.6754, 0], ["Rh", "2c", 0, 0.5, 0.5], ["Rh", "8j", 0.0715, 0.2241, 0.5], ["In", "2a", 0, 0, 0], ["B", "4g", 0.378, 0.878, 0]], "relaxed_in": "r²SCAN", "starting_structure": "a calculated one from the Alexandria database"}, "values": {"filled_shells": {"Zr 4d": {"electrons_per_atom": 2.8, "centre_eV": -3.35, "lower_mark_eV": -6.4, "upper_mark_eV": -0.8}, "Rh 4d": {"electrons_per_atom": 8.2, "centre_eV": -3.53, "lower_mark_eV": -5.9, "upper_mark_eV": -1.7}, "In 5s": {"electrons_per_atom": 1.0, "centre_eV": -7.13, "lower_mark_eV": -8.6, "upper_mark_eV": -4.3}, "In 5p": {"electrons_per_atom": 2.3, "centre_eV": -3.75, "lower_mark_eV": -6.9, "upper_mark_eV": -1.3}, "B 2p": {"electrons_per_atom": 2.4, "centre_eV": -4.73, "lower_mark_eV": -6.6, "upper_mark_eV": -1.6}}, "states_at_the_fermi_level_per_eV_per_atom": 0.41, "mean_states_per_eV_per_atom_in_ranges_from_the_fermi_level": {"−1.5 to 0 eV": 0.36, "−0.3 to 0 eV": 0.32, "0 to 0.3 eV": 0.47, "0 to 1.5 eV": 0.73}, "shares_at_the_fermi_level_percent": {"Rh 4d": 48, "Zr 4d": 34, "B 2p": 6, "In 5p": 3, "In 5s": 1, "the rest": 7}, "states_at_the_fermi_level_per_eV_per_atom_of_its_element": {"Zr 4d": 0.7, "Rh 4d": 0.39, "In 5s": 0.031, "In 5p": 0.13, "B 2p": 0.13}}, "ground_state": {"method": "r²SCAN", "program": "our DFT code", "energy_above_hull_meV_per_atom": 30, "magnetic_order": "none"}, "notes_on_the_results": {"notes": ["Within 1.5 eV of the Fermi level the density of states, per eV and atom and averaged over about 0.1 eV, is highest (1.05) at +0.85 eV. It stays above half of that from +0.23 to +1.28 eV. Within 1.5 eV of the Fermi level it is lowest (0.18) at −0.45 eV."]}, "run_times": {"this_property": ["Our DFT code, r²SCAN single point with density of states (20 atoms, 176 k-points, 980-point k-mesh for the density of states): 93 s on 16 vCPUs (Intel Xeon)."]}}